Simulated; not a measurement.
{"series": "W on Ge's site in ordered SiGe, at each charge, as a scatterer of heat", "what_changes": "the charge", "about": "These values are gathered from the members' own records, and the series may have further members that aren't given here. A pair of members is compared in the methods that have both. The methods disagree on it if two put it in opposite orders, each by more than any stated margin, and it's otherwise too close to tell if one is within that margin. Signs are counted likewise. A percentage is null where the mean size is within the margin. Agreement between methods doesn't show that they're right.", "quantities": [{"quantity": "the thermal resistivity that 1e20 defects per cm³ add at 300 K, in m K/kW", "methods_and_checks": ["Each value is from VASP's force constants in that method, our T-matrix for one defect, and phono3py's Boltzmann equation, with our own sum over the three lowest branches. HSE06 and PBEsol take part of their force constants from r²SCAN, so the three aren't independent. Scattering by free carriers is left out, and for dopants that give them the measured added resistivity is typically four times r²SCAN's. For other impurities r²SCAN's is typically off by a factor of 1.6, either way. Both missed our pass mark of 1.5. Defects nearly always lower the conductivity, so the tally of signs says little here."], "members": [{"member": "a charge of 0", "r²SCAN": 15.3, "HSE06": 14.7, "PBEsol": 16.8}, {"member": "a charge of −2", "r²SCAN": 14.7, "HSE06": 13.9, "PBEsol": 16.0}], "agreement": {"all methods": {"on_each_member's_sign": {"agree": 2, "disagree": 0}, "on_each_pair's_order": {"agree": 1, "disagree": 0}}, "HSE06 against r²SCAN": {"on_each_member's_sign": {"agree": 2, "disagree": 0}, "on_each_pair's_order": {"agree": 1, "disagree": 0}, "mean_difference": -0.7, "mean_absolute_difference_as_percent_of_the_mean_size": 4.7, "mean_absolute_difference_in_changes_between_members_as_percent_of_their_mean_size": 33.3}, "PBEsol against r²SCAN": {"on_each_member's_sign": {"agree": 2, "disagree": 0}, "on_each_pair's_order": {"agree": 1, "disagree": 0}, "mean_difference": 1.4, "mean_absolute_difference_as_percent_of_the_mean_size": 9.3, "mean_absolute_difference_in_changes_between_members_as_percent_of_their_mean_size": 33.3}}}, {"quantity": "the fall in the conductivity, as a mean over directions, at 300 K with 1e20 defects per cm³, in per cent", "methods_and_checks": ["Each value is from VASP's force constants in that method, our T-matrix for one defect, and phono3py's Boltzmann equation, with our own sum over the three lowest branches. HSE06 and PBEsol take part of their force constants from r²SCAN, so the three aren't independent. Scattering by free carriers is left out, and for dopants that give them the measured added resistivity is typically four times r²SCAN's. For other impurities r²SCAN's is typically off by a factor of 1.6, either way. Both missed our pass mark of 1.5. Defects nearly always lower the conductivity, so the tally of signs says little here."], "members": [{"member": "a charge of 0", "r²SCAN": 66.2, "HSE06": 66.2, "PBEsol": 64.4}, {"member": "a charge of −2", "r²SCAN": 65.2, "HSE06": 65.0, "PBEsol": 63.2}], "agreement": {"margin": 1.0, "all methods": {"on_each_member's_sign": {"agree": 2, "disagree": 0}, "on_each_pair's_order": {"agree": 0, "disagree": 0, "too_close_to_tell": 1}}, "HSE06 against r²SCAN": {"on_each_member's_sign": {"agree": 2, "disagree": 0}, "on_each_pair's_order": {"agree": 0, "disagree": 0, "too_close_to_tell": 1}, "mean_difference": -0.1, "mean_absolute_difference_as_percent_of_the_mean_size": 0.2, "mean_absolute_difference_in_changes_between_members_as_percent_of_their_mean_size": null}, "PBEsol against r²SCAN": {"on_each_member's_sign": {"agree": 2, "disagree": 0}, "on_each_pair's_order": {"agree": 0, "disagree": 0, "too_close_to_tell": 1}, "mean_difference": -1.9, "mean_absolute_difference_as_percent_of_the_mean_size": 2.9, "mean_absolute_difference_in_changes_between_members_as_percent_of_their_mean_size": null}}}, {"quantity": "the guest's mean stiffness against being moved alone, as a change in per cent from that of the atom that it replaces", "methods_and_checks": ["Each value is from VASP's force constants in that method, our T-matrix for one defect, and phono3py's Boltzmann equation, with our own sum over the three lowest branches. HSE06 and PBEsol take part of their force constants from r²SCAN, so the three aren't independent. Scattering by free carriers is left out, and for dopants that give them the measured added resistivity is typically four times r²SCAN's. For other impurities r²SCAN's is typically off by a factor of 1.6, either way. Both missed our pass mark of 1.5."], "members": [{"member": "a charge of 0", "r²SCAN": 30.0, "HSE06": 25.0, "PBEsol": 37.0}, {"member": "a charge of −2", "r²SCAN": 70.0, "HSE06": 67.0, "PBEsol": 74.0}], "agreement": {"margin": 2.0, "all methods": {"on_each_member's_sign": {"agree": 2, "disagree": 0}, "on_each_pair's_order": {"agree": 1, "disagree": 0}}, "HSE06 against r²SCAN": {"on_each_member's_sign": {"agree": 2, "disagree": 0}, "on_each_pair's_order": {"agree": 1, "disagree": 0}, "mean_difference": -4.0, "mean_absolute_difference_as_percent_of_the_mean_size": 8.0, "mean_absolute_difference_in_changes_between_members_as_percent_of_their_mean_size": 5.0}, "PBEsol against r²SCAN": {"on_each_member's_sign": {"agree": 2, "disagree": 0}, "on_each_pair's_order": {"agree": 1, "disagree": 0}, "mean_difference": 5.5, "mean_absolute_difference_as_percent_of_the_mean_size": 11.0, "mean_absolute_difference_in_changes_between_members_as_percent_of_their_mean_size": 7.5}}}]}